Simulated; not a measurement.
{"formula": "Zr4Rh3Cu", "space_group": "Pmmm", "property": "plasma frequency and Fermi velocity", "method": {"name": "r²SCAN", "program": "The DFT code and BoltzTraP2 26.3.1", "known_error": "In our tests on 28 metals, its plasma frequencies missed the measured ones by 13% in the median and were mostly too high, most of all in the magnets Fe and FeSn, at 1.7 and 2.6 times the measured."}, "notes": ["BoltzTraP2 interpolated the bands from 1624 irreducible k-points. The sums over the Fermi surface are at 300 K, without spin–orbit coupling. The plasma frequency is Drude's, unscreened. All electrons are taken to have one mean free path λ, which isn't calculated. Correlations that make electrons heavier are left out."], "values": {"plasma_frequency_eV": 5.19, "rms_fermi_velocity_1e5_m_per_s": 4.93, "resistivity_times_mean_free_path_1e-16_ohm_m2": 9.35, "lowest_plasma_frequency_eV": 4.21, "highest_plasma_frequency_eV": 6.13, "resistivity_times_mean_free_path_along_best_axis_1e-16_ohm_m2": 6.62, "resistivity_times_mean_free_path_along_worst_axis_1e-16_ohm_m2": 14.0}, "structure": {"cell": {"a": 3.319, "b": 4.58, "c": 9.241}, "sites": [["Zr", "1a", 0, 0, 0], ["Zr", "1c", 0, 0, 0.5], ["Zr", "2r", 0, 0.5, 0.2529], ["Rh", "1f", 0.5, 0.5, 0], ["Rh", "2s", 0.5, 0, 0.246], ["Cu", "1h", 0.5, 0.5, 0.5]], "relaxed_in": "r²SCAN", "starting_structure": "a calculated one from the Alexandria database"}, "ground_state": {"method": "r²SCAN", "program": "dft", "energy_above_hull_meV_per_atom": 60, "magnetic_order": "none"}, "notes_on_the_results": {"notes": ["The plasma frequency is 6.13 eV along a, 5.04 along b and 4.21 along c, with a root mean square of 5.19. On their own k-mesh, these sums have 0.74 states per eV and atom at the Fermi level.", "The resistivity times λ is 6.62 × 10⁻¹⁶ Ω m² along a, 10.2 along b and 14.0 along c, with a harmonic mean of 9.35."]}, "run_times": {"this_property": ["r²SCAN single point with band energies (8 atoms, 288 k-points, bands at 107 k-points): 22 s on 4 vCPUs (AMD EPYC).", "r²SCAN single point with band energies, 7 runs (8 atoms, 288 k-points): from 10 s (bands at 249 k-points) to 16 s (bands at 632 k-points) on 16 vCPUs, summing to 90 s.", "BoltzTraP2, band interpolation and Boltzmann transport, 4 runs (8 atoms, 8 bands): from 5 s (249 irreducible k-points) to 17 s (1,624 irreducible k-points) on 4 vCPUs (AMD EPYC), summing to 35 s.", "Together these used 28 vCPU-minutes."]}}